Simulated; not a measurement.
{"material": "amorphous SrTiO₃ on AlGaAs₂", "family": "amorphous insulators on silicon, germanium and other cubic channels", "design": {"channel": "AlGaAs2", "host": "Sr", "guest": "Ti", "share": 0.5, "nitrogen": 0}, "what": "one periodic stack of amorphous SrTiO₃ and AlGaAs₂(001), with two interfaces", "formula": "Al24Ga24Sr26Ti26As40O90", "method": "A stack is periodic, with two abrupt interfaces on AlGaAs₂(001), and has no native oxide, interlayer, hydrogen or fixed charge. Both of the channel's faces end in Al and Ga. The insulator has just enough extra anions to take the electrons of the faces' cut bonds. The channel is an unstrained, ordered cell of eight atoms, and not a random alloy. The insulator was melted and quenched between the faces by the learned potential PET-MAD, with every mass set to 25 u, under restraints that keep the channel whole, its back bonds free of anions, the anions apart and the film unpolarised. Then r²SCAN relaxed it for up to about eight steps at one k-point, with the channel's inner planes held, and lined up the two sides by the potentials at their atoms. The insulator's edges are medians over 6 cells of the glass alone, which PET-MAD quenched and r²SCAN relaxed. They are from PBE0 with 1/ε∞ of exact exchange, in one snapshot of PET-MAD's zero-point and 300 K vibrations. The channel's edges are HSE06's at r²SCAN's lattice, with the valence edge raised as spin–orbit coupling raises r²SCAN's. The code is our DFT code, but for the channel's lattice and spin–orbit shift and the glass's ε∞, which are VASP's.", "check_against_measurements": {"summary": "This method failed its check, against internal photoemission from one group on 12 channels and photoemission from seven groups on silicon. Between channels, a change in the insulator's conduction edge over the channel's valence edge was 0.68 eV off (root mean square), where 0.5 was allowed and predicting no change gives 0.70. A change of insulator was 0.69 eV off for electrons, against 0.64, and 0.87 for holes, against 0.92. Without silica, both were about twice as far off as predicting no change. Against internal photoemission, the conduction edges of insulators other than silica lay 0.5 eV too low on silicon, on average, and 0.5 eV too high on germanium. Barriers for holes were 0.7 eV too high on average, and Al₂O₃'s and HfO₂'s on silicon 0.9 to 2.3 eV too high. Nine of the alloy channels weren't compared, SiGe among them. The channel's gap, which the barrier for electrons subtracts, is unchecked, as are the density, the permittivity and the bonds.", "properties": {}}, "caveats": ["The potential feels no long-range field, and it sets where the ions near the interface end up, and so the interface's dipole. Melting eight pairs again in r²SCAN moved their mean barriers by up to 0.7 eV, and the standard errors leave that out.", "A stack has a gap if r²SCAN gives it over 0.3 eV at its one k-point. The others are averaged in, and the mean is unsound if they are the majority.", "By our own rule, a cell is partly crystallised if its cations' strongest Bragg peak is over half a perfect crystal's. Glassy ones have 0.15 to 0.4 of it, and some lie between.", "The hybrid's gaps of these glasses can miss those of real films by about 2 eV either way. Silica's is 9.9 eV against a measured 8.9 (Afanas'ev and Stesmans, 2000)."], "this_stack": {"electron_barrier_ev": 1.009, "hole_barrier_ev": 3.003, "r2scan_gap_at_one_k_point_ev": 1.458}, "mean_of_all_stacks": {"electron_barrier_ev": 1.017, "hole_barrier_ev": 2.995, "percent_with_a_gap": 100.0}, "partly_crystallised": false, "strongest_bragg_peak_of_the_cations": 0.247, "mean_atom_of_the_channel_faces": {"bonds_to_insulator_anions": 1.875, "bonds_to_insulator_cations": 0.062, "bonds_along_the_face": 0.0, "share_with_under_four_bonds": 0.125}, "largest_force_left_ev_angstrom": 0.169, "quench_ps": 13.8, "structure_from_learned_potential": {"lattice_angstrom": [[11.347, 0.0, 0.0], [0.0, 11.347, 0.0], [0.0, 0.0, 34.397]], "sites_fractional": [["Al", 0.984, 0.9601, 0.4173], ["Ga", 0.2917, 0.2769, 0.4155], ["Al", 0.028, 0.514, 0.418], ["Ga", 0.2146, 0.7413, 0.4125], ["Al", 0.5256, 0.0173, 0.4164], ["Ga", 0.7194, 0.2406, 0.4058], ["Al", 0.484, 0.5092, 0.4164], ["Ga", 0.7827, 0.7773, 0.3972], ["As", 0.1336, 0.3742, 0.3755], ["As", 0.3803, 0.1209, 0.3735], ["As", 0.1161, 0.8771, 0.3689], ["As", 0.3645, 0.6321, 0.373], ["As", 0.6133, 0.3883, 0.3696], ["As", 0.8803, 0.1234, 0.3764], ["As", 0.6187, 0.8773, 0.3706], ["As", 0.8807, 0.6088, 0.3716], ["Al", 0.0028, 0.2498, 0.333], ["Ga", 0.2508, 0.0029, 0.3309], ["Al", 0.9981, 0.7456, 0.3291], ["Ga", 0.2501, 0.5007, 0.3311], ["Al", 0.4982, 0.2498, 0.3303], ["Ga", 0.7536, 0.0058, 0.3307], ["Al", 0.4939, 0.7468, 0.3305], ["Ga", 0.7473, 0.4966, 0.329], ["As", 0.1246, 0.125, 0.2887], ["As", 0.3754, 0.375, 0.2887], ["As", 0.1246, 0.625, 0.2887], ["As", 0.3754, 0.875, 0.2887], ["As", 0.6246, 0.125, 0.2887], ["As", 0.8754, 0.375, 0.2887], ["As", 0.6246, 0.625, 0.2887], ["As", 0.8754, 0.875, 0.2887], ["Al", 0.0, 0.0, 0.2474], ["Ga", 0.25, 0.25, 0.2474], ["Al", 0.0, 0.5, 0.2474], ["Ga", 0.25, 0.75, 0.2474], ["Al", 0.5, 0.0, 0.2474], ["Ga", 0.75, 0.25, 0.2474], ["Al", 0.5, 0.5, 0.2474], ["Ga", 0.75, 0.75, 0.2474], ["As", 0.1246, 0.375, 0.2062], ["As", 0.3754, 0.125, 0.2062], ["As", 0.1246, 0.875, 0.2062], ["As", 0.3754, 0.625, 0.2062], ["As", 0.6246, 0.375, 0.2062], ["As", 0.8754, 0.125, 0.2062], ["As", 0.6246, 0.875, 0.2062], ["As", 0.8754, 0.625, 0.2062], ["Al", 0.0, 0.25, 0.1649], ["Ga", 0.25, 0.0, 0.1649], ["Al", 0.0, 0.75, 0.1649], ["Ga", 0.25, 0.5, 0.1649], ["Al", 0.5, 0.25, 0.1649], ["Ga", 0.75, 0.0, 0.1649], ["Al", 0.5, 0.75, 0.1649], ["Ga", 0.75, 0.5, 0.1649], ["As", 0.1246, 0.125, 0.1237], ["As", 0.3754, 0.375, 0.1237], ["As", 0.1246, 0.625, 0.1237], ["As", 0.3754, 0.875, 0.1237], ["As", 0.6246, 0.125, 0.1237], ["As", 0.8754, 0.375, 0.1237], ["As", 0.6246, 0.625, 0.1237], ["As", 0.8754, 0.875, 0.1237], ["Al", 0.9987, 0.0067, 0.0811], ["Ga", 0.2476, 0.2499, 0.0815], ["Al", 0.0062, 0.4962, 0.0824], ["Ga", 0.2529, 0.7473, 0.0811], ["Al", 0.5039, 0.999, 0.0822], ["Ga", 0.7522, 0.245, 0.0811], ["Al", 0.4951, 0.5091, 0.0809], ["Ga", 0.7444, 0.7522, 0.0832], ["As", 0.1181, 0.3676, 0.0388], ["As", 0.3864, 0.1317, 0.0434], ["As", 0.128, 0.8813, 0.0428], ["As", 0.3835, 0.639, 0.0359], ["As", 0.6223, 0.3761, 0.0416], ["As", 0.8802, 0.1321, 0.0349], ["As", 0.6311, 0.879, 0.039], ["As", 0.8807, 0.6349, 0.0441], ["Al", 0.9741, 0.2793, 0.9883], ["Ga", 0.2661, 0.0046, 0.004], ["Al", 0.9809, 0.7804, 0.0032], ["Ga", 0.2653, 0.4833, 0.0037], ["Al", 0.4797, 0.2749, 0.9987], ["Ga", 0.7741, 0.9817, 0.9967], ["Al", 0.4926, 0.8115, 0.989], ["Ga", 0.7858, 0.4734, 0.0132], ["O", 0.0413, 0.7229, 0.9615], ["Ti", 0.7329, 0.1286, 0.7539], ["O", 0.874, 0.6591, 0.5388], ["Ti", 0.0393, 0.0451, 0.5736], ["Sr", 0.6303, 0.9935, 0.8319], ["O", 0.0399, 0.9915, 0.4622], ["O", 0.8563, 0.4366, 0.8855], ["Sr", 0.1336, 0.316, 0.5064], ["O", 0.9157, 0.0896, 0.7584], ["O", 0.4174, 0.3115, 0.7397], ["O", 0.2433, 0.8139, 0.4588], ["O", 0.7208, 0.9371, 0.755], ["Sr", 0.3918, 0.7182, 0.4953], ["O", 0.9247, 0.3201, 0.7288], ["O", 0.0396, 0.4415, 0.644], ["Sr", 0.2458, 0.0151, 0.4851], ["Sr", 0.7656, 0.4613, 0.7483], ["Ti", 0.8565, 0.361, 0.4842], ["Ti", 0.0157, 0.204, 0.7416], ["O", 0.1536, 0.6184, 0.7498], ["O", 0.1461, 0.1358, 0.5478], ["Sr", 0.6917, 0.2511, 0.5649], ["Sr", 0.8063, 0.8212, 0.5809], ["O", 0.6205, 0.6808, 0.6272], ["O", 0.5245, 0.9891, 0.6787], ["O", 0.92, 0.5722, 0.7016], ["Ti", 0.6227, 0.129, 0.9251], ["O", 0.2699, 0.4207, 0.5596], ["Ti", 0.0009, 0.638, 0.7444], ["Ti", 0.4452, 0.621, 0.6335], ["O", 0.7161, 0.6722, 0.7816], ["Sr", 0.2501, 0.732, 0.9516], ["O", 0.0632, 0.1357, 0.6941], ["Ti", 0.5215, 0.2666, 0.7728], ["O", 0.5806, 0.3983, 0.7972], ["O", 0.2738, 0.2151, 0.4645], ["O", 0.2077, 0.026, 0.8097], ["Ti", 0.273, 0.1336, 0.7803], ["O", 0.3291, 0.546, 0.8188], ["O", 0.6449, 0.8343, 0.5165], ["O", 0.2019, 0.518, 0.9563], ["Sr", 0.8348, 0.0427, 0.4881], ["Ti", 0.8902, 0.5244, 0.5653], ["Ti", 0.0923, 0.8182, 0.6301], ["Sr", 0.1399, 0.4536, 0.8008], ["Ti", 0.9924, 0.5863, 0.6532], ["Sr", 0.9255, 0.9448, 0.7], ["O", 0.7951, 0.4472, 0.5248], ["O", 0.9819, 0.1524, 0.608], ["O", 0.46, 0.8309, 0.7524], ["O", 0.3672, 0.8959, 0.9805], ["Sr", 0.5988, 0.3835, 0.8683], ["O", 0.0028, 0.2391, 0.9389], ["Sr", 0.983, 0.0363, 0.8306], ["Sr", 0.258, 0.3153, 0.9278], ["O", 0.1886, 0.1317, 0.8906], ["Sr", 0.1523, 0.2884, 0.6074], ["O", 0.5072, 0.3315, 0.5437], ["O", 0.146, 0.9205, 0.5901], ["O", 0.6696, 0.9385, 0.6227], ["O", 0.7022, 0.4578, 0.6744], ["O", 0.4063, 0.3854, 0.4312], ["O", 0.4266, 0.7898, 0.6444], ["O", 0.9512, 0.0029, 0.9057], ["O", 0.7811, 0.4169, 0.5985], ["Sr", 0.5087, 0.2522, 0.4777], ["Ti", 0.0955, 0.0734, 0.9256], ["O", 0.5288, 0.0768, 0.8875], ["O", 0.916, 0.2355, 0.5064], ["O", 0.941, 0.7934, 0.7507], ["O", 0.3998, 0.4111, 0.8874], ["O", 0.1999, 0.655, 0.5276], ["Ti", 0.1823, 0.5743, 0.5695], ["O", 0.0931, 0.7064, 0.6739], ["Sr", 0.8189, 0.627, 0.8478], ["O", 0.3549, 0.6751, 0.8931], ["O", 0.8547, 0.6092, 0.6183], ["O", 0.5027, 0.833, 0.856], ["Ti", 0.5602, 0.9294, 0.7317], ["O", 0.6233, 0.1279, 0.4279], ["Sr", 0.5057, 0.6473, 0.7992], ["O", 0.0387, 0.4694, 0.5583], ["O", 0.6893, 0.0146, 0.9535], ["O", 0.9425, 0.7368, 0.8917], ["Ti", 0.8866, 0.282, 0.8946], ["Ti", 0.7971, 0.8079, 0.7767], ["Sr", 0.5076, 0.347, 0.6787], ["O", 0.4756, 0.9698, 0.4618], ["O", 0.409, 0.5667, 0.6787], ["O", 0.4114, 0.9361, 0.5382], ["O", 0.8681, 0.8623, 0.432], ["O", 0.7729, 0.0909, 0.6884], ["O", 0.5308, 0.477, 0.6136], ["Ti", 0.2128, 0.0711, 0.684], ["Ti", 0.7016, 0.5244, 0.6292], ["O", 0.1432, 0.2427, 0.7737], ["Ti", 0.5862, 0.8249, 0.6528], ["O", 0.891, 0.8798, 0.9771], ["O", 0.1581, 0.4791, 0.8738], ["O", 0.9272, 0.9665, 0.5456], ["O", 0.8187, 0.8611, 0.8243], ["Sr", 0.0119, 0.5388, 0.9262], ["O", 0.5387, 0.6019, 0.4511], ["O", 0.6308, 0.0938, 0.5193], ["O", 0.944, 0.5557, 0.7851], ["O", 0.3661, 0.3661, 0.9876], ["O", 0.5348, 0.7511, 0.9451], ["O", 0.4906, 0.5751, 0.5366], ["O", 0.9543, 0.2296, 0.8538], ["O", 0.9487, 0.8692, 0.6335], ["O", 0.287, 0.068, 0.7303], ["O", 0.7333, 0.2215, 0.8991], ["O", 0.1767, 0.0978, 0.9714], ["Sr", 0.3368, 0.9947, 0.8672], ["O", 0.14, 0.9035, 0.9215], ["O", 0.282, 0.1476, 0.6447], ["O", 0.1905, 0.9179, 0.6675], ["O", 0.7294, 0.1591, 0.8027], ["O", 0.0826, 0.6694, 0.6021], ["O", 0.537, 0.2252, 0.9558], ["O", 0.627, 0.204, 0.6322], ["O", 0.5613, 0.0768, 0.7557], ["Sr", 0.8714, 0.2859, 0.6588], ["Ti", 0.5118, 0.7199, 0.8925], ["Ti", 0.6521, 0.0685, 0.6559], ["O", 0.9789, 0.4366, 0.4589], ["O", 0.099, 0.6396, 0.4328], ["Sr", 0.3474, 0.9684, 0.605], ["Sr", 0.0464, 0.7638, 0.4908], ["Ti", 0.3094, 0.5289, 0.8698], ["Ti", 0.5473, 0.9589, 0.5116], ["Ti", 0.4379, 0.4574, 0.5642], ["O", 0.6456, 0.8066, 0.6988], ["O", 0.7333, 0.317, 0.4547], ["O", 0.6618, 0.2658, 0.7347], ["O", 0.4088, 0.1743, 0.8063], ["Sr", 0.6733, 0.6209, 0.5025], ["O", 0.8837, 0.4029, 0.9793], ["Sr", 0.2854, 0.7369, 0.7086], ["O", 0.6026, 0.6096, 0.8683], ["O", 0.324, 0.6006, 0.5995], ["Ti", 0.9809, 0.8487, 0.9245]]}, "structure_after_r2scan": {"lattice_angstrom": [[11.347, 0.0, 0.0], [0.0, 11.347, 0.0], [0.0, 0.0, 34.397]], "sites_fractional": [["Al", 0.9854, 0.9606, 0.4168], ["Ga", 0.2912, 0.274, 0.4143], ["Al", 0.0256, 0.5126, 0.4171], ["Ga", 0.2145, 0.7384, 0.4124], ["Al", 0.5266, 0.0127, 0.416], ["Ga", 0.7189, 0.2367, 0.4059], ["Al", 0.4839, 0.5048, 0.4154], ["Ga", 0.7824, 0.7764, 0.3978], ["As", 0.1329, 0.3725, 0.3752], ["As", 0.381, 0.1187, 0.3733], ["As", 0.1174, 0.8758, 0.3689], ["As", 0.3645, 0.6307, 0.373], ["As", 0.615, 0.3854, 0.3696], ["As", 0.8806, 0.1229, 0.3764], ["As", 0.6196, 0.8747, 0.3702], ["As", 0.8793, 0.6093, 0.3715], ["Al", 0.0025, 0.2496, 0.3327], ["Ga", 0.2507, 0.0018, 0.3305], ["Al", 0.9982, 0.7462, 0.3291], ["Ga", 0.2495, 0.4999, 0.3309], ["Al", 0.4979, 0.2488, 0.3302], ["Ga", 0.7537, 0.0051, 0.3307], ["Al", 0.4935, 0.7454, 0.3302], ["Ga", 0.7468, 0.4964, 0.3288], ["As", 0.1246, 0.125, 0.2887], ["As", 0.3754, 0.375, 0.2887], ["As", 0.1246, 0.625, 0.2887], ["As", 0.3754, 0.875, 0.2887], ["As", 0.6246, 0.125, 0.2887], ["As", 0.8754, 0.375, 0.2887], ["As", 0.6246, 0.625, 0.2887], ["As", 0.8754, 0.875, 0.2887], ["Al", 0.0, 0.0, 0.2474], ["Ga", 0.25, 0.25, 0.2474], ["Al", 0.0, 0.5, 0.2474], ["Ga", 0.25, 0.75, 0.2474], ["Al", 0.5, 0.0, 0.2474], ["Ga", 0.75, 0.25, 0.2474], ["Al", 0.5, 0.5, 0.2474], ["Ga", 0.75, 0.75, 0.2474], ["As", 0.1246, 0.375, 0.2062], ["As", 0.3754, 0.125, 0.2062], ["As", 0.1246, 0.875, 0.2062], ["As", 0.3754, 0.625, 0.2062], ["As", 0.6246, 0.375, 0.2062], ["As", 0.8754, 0.125, 0.2062], ["As", 0.6246, 0.875, 0.2062], ["As", 0.8754, 0.625, 0.2062], ["Al", 0.0, 0.25, 0.1649], ["Ga", 0.25, 0.0, 0.1649], ["Al", 0.0, 0.75, 0.1649], ["Ga", 0.25, 0.5, 0.1649], ["Al", 0.5, 0.25, 0.1649], ["Ga", 0.75, 0.0, 0.1649], ["Al", 0.5, 0.75, 0.1649], ["Ga", 0.75, 0.5, 0.1649], ["As", 0.1246, 0.125, 0.1237], ["As", 0.3754, 0.375, 0.1237], ["As", 0.1246, 0.625, 0.1237], ["As", 0.3754, 0.875, 0.1237], ["As", 0.6246, 0.125, 0.1237], ["As", 0.8754, 0.375, 0.1237], ["As", 0.6246, 0.625, 0.1237], ["As", 0.8754, 0.875, 0.1237], ["Al", 0.9994, 0.0055, 0.0811], ["Ga", 0.2457, 0.2507, 0.0821], ["Al", 0.0058, 0.4947, 0.0824], ["Ga", 0.2527, 0.7483, 0.0815], ["Al", 0.5058, 0.9963, 0.0826], ["Ga", 0.7548, 0.2431, 0.0813], ["Al", 0.4975, 0.5061, 0.0805], ["Ga", 0.7447, 0.7517, 0.0835], ["As", 0.1166, 0.3659, 0.038], ["As", 0.3803, 0.1254, 0.0458], ["As", 0.1273, 0.8797, 0.0426], ["As", 0.3826, 0.6379, 0.0365], ["As", 0.6244, 0.3703, 0.0413], ["As", 0.8807, 0.1285, 0.0344], ["As", 0.6309, 0.876, 0.0387], ["As", 0.8785, 0.6309, 0.0446], ["Al", 0.9736, 0.274, 0.9878], ["Ga", 0.2673, 0.9991, 0.0035], ["Al", 0.9836, 0.7717, 0.0043], ["Ga", 0.2638, 0.4841, 0.0033], ["Al", 0.4735, 0.2662, 0.0029], ["Ga", 0.7751, 0.976, 0.9964], ["Al", 0.4882, 0.7986, 0.9919], ["Ga", 0.7869, 0.4697, 0.0125], ["O", 0.0454, 0.7119, 0.9632], ["Ti", 0.7068, 0.1293, 0.7527], ["O", 0.8756, 0.6508, 0.5371], ["Ti", 0.0444, 0.0357, 0.5731], ["Sr", 0.6919, 0.9937, 0.8449], ["O", 0.0413, 0.9901, 0.462], ["O", 0.87, 0.4238, 0.8828], ["Sr", 0.1315, 0.309, 0.5029], ["O", 0.8881, 0.1011, 0.7612], ["O", 0.4083, 0.308, 0.7437], ["O", 0.2435, 0.8099, 0.459], ["O", 0.7051, 0.9309, 0.7621], ["Sr", 0.3938, 0.7121, 0.4934], ["O", 0.9257, 0.3216, 0.7263], ["O", 0.0449, 0.4312, 0.6421], ["Sr", 0.2467, 0.0108, 0.4847], ["Sr", 0.7718, 0.468, 0.7441], ["Ti", 0.8534, 0.3563, 0.4834], ["Ti", 0.0025, 0.2005, 0.7429], ["O", 0.159, 0.6243, 0.7474], ["O", 0.1461, 0.1291, 0.5462], ["Sr", 0.6746, 0.2438, 0.5662], ["Sr", 0.8109, 0.8125, 0.5793], ["O", 0.6273, 0.6651, 0.6272], ["O", 0.5125, 0.959, 0.6736], ["O", 0.9219, 0.5672, 0.6979], ["Ti", 0.6161, 0.1357, 0.9296], ["O", 0.2673, 0.4143, 0.5547], ["Ti", 0.0065, 0.6429, 0.7385], ["Ti", 0.4514, 0.604, 0.632], ["O", 0.7214, 0.6701, 0.7825], ["Sr", 0.2566, 0.726, 0.9484], ["O", 0.0493, 0.1213, 0.6969], ["Ti", 0.5223, 0.2793, 0.7775], ["O", 0.5755, 0.4135, 0.7995], ["O", 0.2742, 0.2098, 0.4632], ["O", 0.2205, 0.033, 0.8026], ["Ti", 0.2776, 0.1494, 0.7749], ["O", 0.337, 0.5397, 0.818], ["O", 0.6447, 0.8265, 0.5165], ["O", 0.213, 0.5096, 0.9533], ["Sr", 0.8375, 0.0373, 0.4882], ["Ti", 0.89, 0.5152, 0.5636], ["Ti", 0.0954, 0.8102, 0.6305], ["Sr", 0.1487, 0.4641, 0.7959], ["Ti", 0.9975, 0.5769, 0.6499], ["Sr", 0.9074, 0.9453, 0.696], ["O", 0.7908, 0.4394, 0.5249], ["O", 0.9883, 0.1403, 0.6084], ["O", 0.4581, 0.8169, 0.75], ["O", 0.3664, 0.8868, 0.9822], ["Sr", 0.5986, 0.3879, 0.8709], ["O", 0.0016, 0.2304, 0.9385], ["Sr", 0.0177, 0.0304, 0.833], ["Sr", 0.2783, 0.297, 0.9322], ["O", 0.1813, 0.1099, 0.885], ["Sr", 0.1552, 0.2811, 0.6034], ["O", 0.4989, 0.323, 0.5413], ["O", 0.1499, 0.9136, 0.5907], ["O", 0.6728, 0.928, 0.6222], ["O", 0.7045, 0.4413, 0.6728], ["O", 0.4042, 0.3829, 0.4306], ["O", 0.4312, 0.7702, 0.6411], ["O", 0.9532, 0.9895, 0.9064], ["O", 0.7874, 0.3975, 0.5987], ["Sr", 0.5053, 0.2456, 0.4757], ["Ti", 0.1005, 0.0577, 0.9248], ["O", 0.5495, 0.0957, 0.885], ["O", 0.9176, 0.2307, 0.5039], ["O", 0.9357, 0.7945, 0.7445], ["O", 0.3967, 0.4015, 0.8867], ["O", 0.2032, 0.6524, 0.5279], ["Ti", 0.1827, 0.5647, 0.5679], ["O", 0.0967, 0.6952, 0.6734], ["Sr", 0.8323, 0.6187, 0.846], ["O", 0.3663, 0.6728, 0.889], ["O", 0.8577, 0.5954, 0.6154], ["O", 0.5288, 0.8445, 0.8599], ["Ti", 0.5629, 0.9121, 0.7297], ["O", 0.6253, 0.122, 0.4278], ["Sr", 0.512, 0.6454, 0.8009], ["O", 0.0396, 0.4629, 0.5563], ["O", 0.6953, 0.0177, 0.9525], ["O", 0.9406, 0.7246, 0.8941], ["Ti", 0.878, 0.2719, 0.8976], ["Ti", 0.8021, 0.805, 0.7765], ["Sr", 0.5038, 0.3356, 0.6821], ["O", 0.4772, 0.9652, 0.4618], ["O", 0.4199, 0.5517, 0.678], ["O", 0.4153, 0.9347, 0.5394], ["O", 0.8697, 0.8624, 0.4317], ["O", 0.7582, 0.0935, 0.6863], ["O", 0.5371, 0.4615, 0.6108], ["Ti", 0.2013, 0.0654, 0.683], ["Ti", 0.7034, 0.506, 0.6273], ["O", 0.1342, 0.2429, 0.7735], ["Ti", 0.5914, 0.8116, 0.6508], ["O", 0.8911, 0.8697, 0.978], ["O", 0.1558, 0.4914, 0.8691], ["O", 0.9325, 0.9563, 0.5452], ["O", 0.8488, 0.8504, 0.823], ["Sr", 0.0182, 0.5287, 0.926], ["O", 0.5371, 0.5969, 0.4506], ["O", 0.6334, 0.0866, 0.5194], ["O", 0.9501, 0.562, 0.7797], ["O", 0.3698, 0.368, 0.992], ["O", 0.531, 0.7427, 0.9469], ["O", 0.4918, 0.5693, 0.5361], ["O", 0.8972, 0.1857, 0.8564], ["O", 0.95, 0.8568, 0.6334], ["O", 0.2884, 0.0784, 0.7258], ["O", 0.7223, 0.251, 0.9141], ["O", 0.1921, 0.0962, 0.9677], ["Sr", 0.3681, 0.0215, 0.8562], ["O", 0.1386, 0.8932, 0.9253], ["O", 0.2673, 0.1411, 0.6432], ["O", 0.192, 0.9089, 0.6681], ["O", 0.6587, 0.1593, 0.8002], ["O", 0.087, 0.6613, 0.6019], ["O", 0.5, 0.2029, 0.9581], ["O", 0.5918, 0.1834, 0.6304], ["O", 0.5561, 0.0728, 0.7367], ["Sr", 0.8806, 0.2775, 0.6573], ["Ti", 0.5213, 0.7218, 0.8933], ["Ti", 0.6351, 0.0566, 0.6556], ["O", 0.9732, 0.435, 0.4577], ["O", 0.101, 0.6347, 0.4328], ["Sr", 0.3532, 0.9633, 0.6068], ["Sr", 0.0471, 0.7595, 0.4897], ["Ti", 0.3108, 0.5242, 0.8687], ["Ti", 0.5489, 0.9529, 0.5116], ["Ti", 0.4342, 0.451, 0.5622], ["O", 0.6607, 0.8065, 0.6972], ["O", 0.728, 0.3147, 0.4549], ["O", 0.6537, 0.2775, 0.7369], ["O", 0.4072, 0.1801, 0.8066], ["Sr", 0.675, 0.6145, 0.5005], ["O", 0.8868, 0.4, 0.979], ["Sr", 0.2941, 0.7299, 0.7062], ["O", 0.6126, 0.6101, 0.8697], ["O", 0.3263, 0.5758, 0.5996], ["Ti", 0.9793, 0.837, 0.9267]]}, "definitions": "The barrier for holes is the channel's valence edge less the insulator's, and that for electrons is the insulator's conduction edge less the channel's. By our own rule, the glass's valence edge passes over one filled level for every 20 anions, which in oxides usually puts it 0.2 to 0.7 eV under the highest, and with nitrogen can put it further. Its conduction edge passes over up to as many empty levels that are spread over fewer than ten atoms.", "run_times": ["r²SCAN and HSE06 on the channel's crystal in our DFT code (8 atoms): 41 s on 16 vCPUs (AMD EPYC).", "melt, quench and vibrations of the glass with PET-MAD, 6 runs (105 atoms): 3,037 to 3,179 s each on 4 vCPUs (AMD EPYC).", "r²SCAN relaxation of the glass in our DFT code, 6 runs (105 atoms): 158 to 1,038 s each on 16 vCPUs (AMD EPYC, Intel Xeon).", "levels of the glass in our DFT code, once with HSE06 and twice with dielectric-dependent PBE0, 6 runs (105 atoms): 430 to 1,844 s each on 16 vCPUs (AMD EPYC, Intel Xeon).", "melt and quench of the insulator on the channel with PET-MAD, 10 runs (230 atoms): 1,065 to 1,480 s each on 16 vCPUs (AMD EPYC).", "r²SCAN relaxation of the stack in our DFT code, 10 runs (230 atoms): 294 to 500 s each on 16 vCPUs (AMD EPYC, Intel Xeon)."]}